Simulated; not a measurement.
{"formula": "Cs2Pt(SeO3)2", "space_group": "C2/m", "property": "spin–orbit splittings at the band edges", "method": {"name": "r²SCAN with spin–orbit coupling", "program": "dft", "known_error": "In our tests on 11 semiconductors with no atom heavier than tellurium, r²SCAN's split-off energies were typically 5% under the measured ones (in Carrier and Wei, arXiv:cond-mat/0403409), while its gaps are usually too narrow, and its spin splittings have had only one test against measurement (Sakano et al., arXiv:1205.3005)."}, "notes": ["The bands, and so the gap, were made self-consistent with spin–orbit coupling, with no atom moved.", "The crystal has an inversion, which with time reversal keeps every level twofold, so no band's spins are split.", "Coordinates of k are in the reciprocal axes of the conventional cell.", "The remaining notes are on the crystal's structure and ground state.", "In our tests on compounds of Rh, Ir, Pd, Pt or Au with oxygen or a halogen, the gap in r²SCAN was typically 30 to 50% narrower than HSE06's, which may itself be too wide.", "With spin–orbit coupling a gap in r²SCAN is usually too narrow, so it needn't be nearer the real one than the gap without."], "values": {"r²SCAN_gap_without_the_coupling_eV": 2.11, "r²SCAN_gap_with_the_coupling_eV": 2.0, "valence_top_at": "near k = (0.08, 0.5, −0.04)", "conduction_bottom_at": "near k = (0.98, 0.44, −0.5)", "valence_spin_splitting_meV": 0, "valence_spin_splitting_coefficient_α_eV_Å": 0, "conduction_spin_splitting_meV": 0, "conduction_spin_splitting_coefficient_α_eV_Å": 0}, "structure": {"cell": {"a": 13.668, "b": 5.354, "c": 7.617, "beta": 121.04}, "sites": [["Cs", "4i", 0.2002, 0, 0.7315], ["Pt", "2a", 0, 0, 0], ["Se", "4i", 0.4701, 0, 0.6996], ["O", "4i", 0.3889, 0, 0.1565], ["O", "8j", 0.0819, 0.2478, 0.2303]], "relaxed_in": "r²SCAN", "starting_structure": "a calculated one from the Alexandria database"}, "ground_state": {"method": "r²SCAN", "program": "dft", "energy_above_hull_meV_per_atom": 74, "magnetic_order": "none"}, "notes_on_the_results": {"notes": ["Without the coupling, neither edge is a threefold level that lies clear of the other bands, so no split-off energy is given."]}, "run_times": {"this_property": ["r²SCAN+SOC single point with band energies (11 atoms, 45 k-points, with a search for the band edges over many further k-points): 18 s on 16 vCPUs (Intel Xeon)."]}}